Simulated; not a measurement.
{"formula": "Ca2AlO3Br", "space_group": "P4/nmm", "property": "one free layer's structure and bands, and the energy to peel it off the crystal", "method": {"name": "r²SCAN+rVV10, with HSE06 for the gap that is marked so", "program": "dft", "known_error": "In our tests its exfoliation energies lay within the wide scatter of measurements for three crystals and 35% under the one measurement for a fourth, the gaps of 11 monolayers were on average a fifth narrower than tunnelling spectra give on a substrate (which itself narrows them), and the ionisation energies of three dichalcogenides were within 0.15 eV of the usual values on a substrate, so that with the narrow gaps their affinities came out 0.4 to 0.6 eV too large, while wide-gap BN's ionisation energy was 1.5 eV too small. Those tests were all without HSE06."}, "notes": ["The layer's values leave out spin–orbit coupling.", "The shortest contact between the crystal's layers is Br–Br.", "The layer was relaxed with about 14 Å of vacuum between its images, keeping its symmetry, and wasn't tested for distortions or unstable vibrations. Its cell is converged to about 0.3% by its stress, with any steps made between relaxations in fixed cells.", "The space group and the ground state are the bulk crystal's, as are the sizes of the errors in the later notes, though their warnings about the method hold for the layer too.", "The remaining notes are on the crystal's structure and ground state.", "The gap in r²SCAN+rVV10 is typically 20 to 30% too narrow, by our tests."], "caution": "Some of these results are doubtful; see the notes after them.", "values": {"exfoliation_energy_meV_per_Å2": 17.6, "exfoliation_energy_meV_per_atom": 17, "layer_band_gap_eV": 4.57, "layer_gap_is_direct": false, "layer_least_direct_gap_eV": 5.33, "layer_valence_top_at": "M", "layer_conduction_bottom_at": "Γ", "layer_band_gap_hse06_eV": 5.81, "layer_ionisation_energy_eV": 6.79, "layer_electron_affinity_eV": 2.21, "layer_magnetic_order": "none", "layer_thickness_between_outermost_nuclei_Å": 12.13, "layer_strain_when_freed_percent": 0.0, "layer_spacing_in_the_crystal_Å": 15.0, "shortest_contact_between_layers_Å": 3.9}, "structure": {"free_layer": {"layer_group_in_its_standard_setting": "p4/nmm", "cell": {"a": 3.68, "b": 3.68, "gamma": 90.0}, "columns": ["element", "x", "y", "height_Å"], "atoms": [["Ca", 0.5, 0.5, -4.615], ["Ca", 0.5, 0.5, -1.246], ["Ca", 0.0, 0.0, 1.246], ["Ca", 0.0, 0.0, 4.615], ["Al", 0.0, 0.0, -2.797], ["Al", 0.5, 0.5, 2.797], ["O", 0.0, 0.5, -3.123], ["O", 0.5, 0.0, -3.123], ["O", 0.0, 0.0, -1.005], ["O", 0.5, 0.5, 1.005], ["O", 0.0, 0.5, 3.123], ["O", 0.5, 0.0, 3.123], ["Br", 0.0, 0.0, -6.063], ["Br", 0.5, 0.5, 6.063]], "relaxed_in": "r²SCAN+rVV10"}, "bulk_crystal": {"origin_choice": 2, "cell": {"a": 3.68, "c": 15.003}, "sites": [["Ca", "2c", 0.25, 0.25, 0.0831], ["Ca", "2c", 0.25, 0.25, 0.3076], ["Al", "2c", 0.25, 0.25, 0.8136], ["O", "2c", 0.25, 0.25, 0.9331], ["O", "4f", 0.75, 0.25, 0.2081], ["Br", "2c", 0.25, 0.25, 0.5968]], "relaxed_in": "r²SCAN+rVV10", "starting_structure": "a calculated one, made by putting other elements into a structure from the Materials Project or the Crystallography Open Database and relaxing it with the learned potential PET-OMat"}}, "ground_state": {"method": "r²SCAN+rVV10", "program": "dft", "energy_above_hull_meV_per_atom": 0, "magnetic_order": "none"}, "notes_on_the_results": {"notes": ["Where the edges lie is less sure than the gap, since other valleys may come close.", "In HSE06, by the DFT code, at the same positions and without spin–orbit coupling, the layer's gap is 5.81 eV, indirect by 0.61 eV. The crystal's gap in HSE06 is 5.77 eV."]}, "run_times": {"this_property": ["r²SCAN+rVV10 single point, 4 runs (14 atoms): from 9 s (36 k-points, cell with vacuum) to 22 s (72 k-points) on 4 vCPUs (Intel Xeon), summing to 63 s.", "r²SCAN+rVV10 relaxation in a fixed cell, 2 runs (14 atoms, 36 k-points, cell with vacuum, 5 steps): 14 to 39 s each on 4 vCPUs (Intel Xeon).", "r²SCAN+rVV10 single point with band energies (14 atoms, 36 k-points, bands at 38 k-points, cell with vacuum): 12 s on 16 vCPUs (Intel Xeon).", "r²SCAN+rVV10 single point with band energies (14 atoms, 36 k-points, bands at 12 k-points, cell with vacuum): 31 s on 4 vCPUs (Intel Xeon).", "HSE06 single point with band energies, 2 runs (14 atoms): 13 s (36 k-points, bands at 1 k-point) and 15 s (25 k-points, bands at 2 k-points, cell with vacuum) on 16 vCPUs (Intel Xeon).", "Together these used 20 vCPU-minutes."]}}